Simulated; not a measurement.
{"formula": "Fe2MnAl", "space_group": "I4mm", "property": "dilute substitutional solute", "of": {"solute": "Co"}, "method": {"name": "r²SCAN supercell, relaxed in a fixed cell and corrected for its strain", "program": "dft", "known_error": "In pure non-magnetic metals, plain r²SCAN missed 22 measured heats of solution by 0.13 eV on average and up to 0.5, 32 changes of volume by 0.6 Å³ and up to 3.8, with transition metals' the worst, and 18 bindings with a vacancy by 0.07 eV and up to 0.2, and all three heats at saturation were 0.3 to 0.7 eV too high; no compound was checked; no magnet was checked in this functional."}, "notes": ["One atom of Co took the place of one of Fe or Mn or Al in an antiferromagnetic supercell of 64 atoms that repeats every 10.2 Å, and the atoms were relaxed in the fixed cell. Each of three unlike sites was calculated.", "The remaining notes are on the crystal's structure and ground state.", "r²SCAN puts the magnetic metals Cr, Fe and Co too low in energy beside many of their compounds, so one that has been made can seem unstable, most of all where that element is among its competing phases.", "A non-collinear magnetic order, of which none was calculated, may be lower.", "r²SCAN can give a metal moments that are too large, or that the real one lacks, and can choose the wrong order."], "caution": "The crystal's structure or ground state is in some doubt; see the notes after the results.", "structure": {"cell": {"a": 3.622, "c": 7.718}, "sites": [["Fe", "4b", 0, 0.5, 0], ["Mn", "2a", 0, 0, 0.2472], ["Al", "2a", 0, 0, 0.7485]], "relaxed_in": "r²SCAN", "starting_structure": "a calculated one from the Materials Project"}, "values": {"replaces": "Fe", "heat_of_solution_from_its_element_eV": -0.19, "chemical_potential_of_the_replaced_atom_for_that_heat_from_its_element_eV": -0.05, "heat_of_solution_at_saturation_eV": 0.4, "change_of_volume_Å3_per_solute_atom": -1.0, "solute_moment_μB": 1.6}, "ground_state": {"method": "r²SCAN", "program": "dft", "energy_above_hull_meV_per_atom": 85, "magnetic_order": "antiferromagnetic"}, "notes_on_the_results": {"notes": ["Its heat of solution on Fe is −0.19 eV, counted from ferromagnetic fcc Co (space group Fm-3m, lower in r²SCAN than its usual form), so dissolving it gives off heat. By these energies the host lies above a mixture of other phases, and so can't grow in equilibrium. The conditions that those would set stand in for its growth, and of them the one that favours the solute most is taken, with a chemical potential, counted from the element at 0 K, of −0.05 eV for Fe, in equilibrium with solid Fe₃Al from our own calculations, solid Mn₃Al from our own calculations and solid MnAl from the Materials Project. The heat would be 0.07 eV on Mn and 0.17 eV on Al, in the growth that favours each. So those differences needn't be site preferences. The Co prefers the site of Fe to that of Mn by 0.27 eV where the host is grown poorest in Fe or Mn or Al. At saturation the heat on Fe is 0.40 eV, with chemical potentials, counted from the elements at 0 K, of −0.59 eV for Co and −0.05 eV for Fe, in equilibrium with solid Fe₃Al from our own calculations, solid Mn₃Al from our own calculations, solid MnAl from the Materials Project and solid Mn₂Co from our own calculations. That heat depends on how stable solid Fe₃Al, solid Mn₃Al and solid Mn₂Co really are, for which only a predicted structure was used. The higher the heat at saturation, the less dissolves. The host lies 85 meV per atom above its competing phases of other formulas, and is taken as level with them for the chemical potentials, which is a convention: setting them by the host and some of those phases could move a heat by many times that much. r²SCAN puts the magnetic metal Co too low in energy beside many of its compounds, so a heat that is counted from it may be some tenths of an eV too high, above all where the solute loses its moment.", "With the Co on Fe, relaxing moves the nearest atoms: 4 Fe by 0.01 Å outwards; 4 Mn by 0.02 Å inwards on average; 4 Al by 0.01 Å inwards on average. The Co stays on the site, and as nearest neighbours has 4 Fe at 2.57 Å, 4 Mn at 2.60 to 2.66 Å and 4 Al at 2.62 to 2.66 Å. By the cell's stress and the host's bulk modulus, each atom of Co would shrink the crystal by 1.0 Å³, or 8% of a mean atom's volume. The Co has a moment of 1.56 μB. A real solute's may fluctuate or be screened, which this calculation can't show, and its size and heat depend on it. The cell has a net moment of 0.88 μB, against the solute's.", "On Mn the Co would change the volume by −2.0 Å³, has a moment of 1.54 μB, and has 4 Al at 2.52 Å and 8 Fe at 2.54 to 2.73 Å. On Al it would change the volume by −2.6 Å³, has a moment of 1.57 μB, and has 4 Mn at 2.46 Å and 8 Fe at 2.63 to 2.68 Å.", "No site between the atoms was calculated. Each cell was relaxed again after the Co had been pushed 0.3 Å off its place, so that no symmetry could hold it. That gained no more than 0.02 eV. A lower form may still have been missed. Zero-point motion and the entropy of vibrations are left out.", "The remaining notes are on the crystal's structure and ground state.", "The crystal's structure is within 0.1 Å of space group I4/mmm.", "The crystal's relaxation began in space group Fm-3m with 4 atoms in the primitive cell, and didn't keep that symmetry.", "Another structure of this formula, one from the Materials Project in space group F-43m, lies 71 meV per atom below the crystal."]}, "run_times": {"this_property": ["Choice of a supercell: 3 s on 16 vCPUs (AMD EPYC).", "r²SCAN single point (8 atoms, 1,600 k-points, spin-polarised): 12 s on 16 vCPUs (AMD EPYC).", "r²SCAN single point, 11 runs (spin-polarised): from 12 s (8 atoms, 1,600 k-points) to 4.7 min (64 atoms, 200 k-points) on 16 vCPUs (AMD EPYC), summing to 18 min.", "r²SCAN relaxation in a fixed cell, 9 runs (64 atoms, 3×3×3 k-mesh, spin-polarised): from 53 s (4 steps) to 5.6 min (8 steps) on 16 vCPUs (AMD EPYC), summing to 24 min.", "Together these used 11 vCPU-hours.", "Its runs, timed or not, include those on the perfect crystal, but not any shared ones behind its elements' energies and its competing phases."]}}